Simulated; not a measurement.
{"material": "amorphous B₀.₈Si₀.₂O₁.₆ on monolayer MoS₂", "family": "amorphous insulators on monolayer channels", "design": {"channel": "MoS2", "host": "B", "guest": "Si", "share": 0.2, "nitrogen": 0}, "what": "one periodic stack of amorphous B₀.₈Si₀.₂O₁.₆ and monolayer MoS₂, with two interfaces", "formula": "Mo12B44H8O92S24Si11", "method": "A stack is periodic, with one perfect trigonal prismatic sheet of 12 formula units between the two faces of a film of the insulator. The film was melted and quenched alone by the learned potential PET-MAD, with every mass set to 25 u, and four hydrogens on each face, which extra anions balance (two H₂O in an oxide). Restraints kept it within 21 Å, the anions apart, and each hydrogen on an anion near its face. That potential, with D3's dispersion, laid the sheet on the film and set the stack's height. Then r²SCAN+rVV10 relaxed its atoms for up to about eight steps at Γ, and r²SCAN at one other k-point lined up the sheet and the film's middle by the potentials at their atoms. The insulator's edges are medians over 6 cells of the glass alone, which PET-MAD quenched and r²SCAN relaxed. They are from PBE0 with 1/ε∞ of exact exchange, in one snapshot of PET-MAD's zero-point and 300 K vibrations. The sheet is cut from the 2H crystal, as r²SCAN+rVV10 relaxes that. Its edges are the free sheet's in HSE06, each moved as spin–orbit coupling moves r²SCAN's. The code is our DFT code, but for the crystal, the spin–orbit shifts and the glass's ε∞, which are VASP's.", "check_against_measurements": {"summary": "This method failed its check, against 20 barriers for holes by photoemission on MoS₂ and WS₂ of one or more layers. A change of insulator was 1.31 eV off (root mean square), where 0.5 was allowed and predicting no change gives 1.28. The values were 1.0 eV off, and the worst, one each of TiO₂ and ZnO, 2.5 eV. Three changes of channel on silica were 0.95 eV off, against 0.57. Six conduction edges by internal photoemission were from 0.4 eV too low to 1.4 eV too high. These figures are from before hydrogen was tethered to the anions in the melt. The channel's gap, which the barrier for electrons subtracts, is unchecked, as are the density, the permittivity and the bonds.", "properties": {}}, "caveats": ["The barriers rest on the dipoles of the film's faces, which the potential and the assumed amount of hydrogen set, and the standard errors leave that out. The potential feels no long-range field, and nothing keeps a film unpolarised. So a stack's barriers are for the film's middle, between faces whose own can differ by 2 eV. An insulator that is grown on a sheet may meet it quite differently, and its screening of the sheet's gap isn't included.", "A stack has a gap if r²SCAN gives it over 0.3 eV at its one k-point. The others are averaged in, and the mean is unsound if they are the majority.", "By our own rule, a cell is partly crystallised if its cations' strongest Bragg peak is over half a perfect crystal's. Glassy ones have 0.15 to 0.4 of it, and some lie between.", "The hybrid's gaps of these glasses can miss those of real films by about 2 eV either way. Silica's is 9.9 eV against a measured 8.9 (Afanas'ev and Stesmans, 2000).", "The quick quench leaves defects in some films, such as molecules of water, or silicon with under four anions."], "this_stack": {"electron_barrier_ev": 2.904, "hole_barrier_ev": 5.391, "r2scan_gap_at_one_k_point_ev": 2.14}, "mean_of_all_stacks": {"electron_barrier_ev": 3.553, "hole_barrier_ev": 4.742, "percent_with_a_gap": 93.75}, "partly_crystallised": false, "strongest_bragg_peak_of_the_cations": 0.2, "closest_pair_across_without_hydrogen": {"atoms": "S–O", "angstrom": 3.02}, "hydrogens_on_no_anion": 0, "oxygens_with_two_or_more_hydrogens": 1, "silicons_with_under_four_anions": 0, "quench_ps": 15.0, "structure_from_learned_potential": {"lattice_angstrom": [[11.0, 0.0, 0.0], [-5.5, 9.526, 0.0], [0.0, 0.0, 28.173]], "sites_fractional": [["Mo", 0.1574, 0.6637, 0.0566], ["S", 0.8236, 0.3301, 0.0017], ["S", 0.8248, 0.3308, 0.1121], ["Mo", 0.3239, 0.9969, 0.0571], ["S", 0.9904, 0.6636, 0.0016], ["S", 0.9911, 0.6644, 0.1119], ["Mo", 0.1575, 0.1647, 0.0566], ["S", 0.824, 0.8309, 0.0014], ["S", 0.8238, 0.8312, 0.1114], ["Mo", 0.3226, 0.4963, 0.0558], ["S", 0.991, 0.1646, 0.0013], ["S", 0.991, 0.1648, 0.1118], ["Mo", 0.4901, 0.8301, 0.0564], ["S", 0.1563, 0.4973, 0.0009], ["S", 0.1576, 0.4976, 0.1115], ["Mo", 0.4901, 0.3312, 0.0569], ["S", 0.1578, 0.9978, 0.0017], ["S", 0.157, 0.998, 0.1119], ["Mo", 0.6564, 0.6634, 0.0565], ["S", 0.324, 0.3301, 0.0012], ["S", 0.3233, 0.3315, 0.1117], ["Mo", 0.8239, 0.998, 0.0565], ["S", 0.4905, 0.6639, 0.0009], ["S", 0.4877, 0.6614, 0.1107], ["Mo", 0.6579, 0.1639, 0.0571], ["S", 0.3237, 0.8308, 0.0015], ["S", 0.3239, 0.8301, 0.112], ["Mo", 0.8235, 0.4966, 0.0569], ["S", 0.4912, 0.165, 0.0028], ["S", 0.4908, 0.1645, 0.112], ["Mo", 0.9906, 0.8306, 0.0566], ["S", 0.6569, 0.4967, 0.0016], ["S", 0.6567, 0.4976, 0.112], ["Mo", 0.9909, 0.3309, 0.0565], ["S", 0.6571, 0.9978, 0.0014], ["S", 0.6569, 0.9968, 0.1119], ["O", 0.0404, 0.1681, 0.2648], ["O", 0.4822, 0.9928, 0.6664], ["B", 0.0104, 0.9356, 0.7143], ["O", 0.7781, 0.9026, 0.4576], ["O", 0.0002, 0.2221, 0.7782], ["O", 0.3357, 0.9842, 0.4808], ["O", 0.5067, 0.2667, 0.8612], ["O", 0.1151, 0.3704, 0.449], ["B", 0.3635, 0.6257, 0.266], ["O", 0.8528, 0.4231, 0.3396], ["O", 0.128, 0.1014, 0.6231], ["B", 0.8056, 0.6794, 0.2573], ["B", 0.0732, 0.3426, 0.4937], ["O", 0.7429, 0.7914, 0.3734], ["O", 0.4646, 0.8203, 0.3404], ["B", 0.9629, 0.2548, 0.821], ["O", 0.9584, 0.3909, 0.2718], ["B", 0.5759, 0.3359, 0.6619], ["O", 0.9882, 0.9893, 0.5158], ["O", 0.3042, 0.0365, 0.6344], ["O", 0.2097, 0.6327, 0.8282], ["O", 0.7336, 0.8026, 0.546], ["O", 0.0123, 0.8941, 0.3582], ["O", 0.8989, 0.2366, 0.4114], ["B", 0.3801, 0.4197, 0.7003], ["B", 0.7748, 0.7398, 0.738], ["B", 0.1638, 0.6831, 0.7028], ["O", 0.6311, 0.2259, 0.3512], ["O", 0.0236, 0.3938, 0.8341], ["O", 0.8076, 0.0702, 0.5284], ["B", 0.3476, 0.1082, 0.4944], ["Si", 0.4027, 0.4982, 0.7967], ["O", 0.4735, 0.7976, 0.7059], ["O", 0.8596, 0.9484, 0.2953], ["O", 0.0938, 0.328, 0.6364], ["O", 0.6912, 0.5648, 0.5519], ["O", 0.3344, 0.8549, 0.7898], ["O", 0.8554, 0.6222, 0.4353], ["O", 0.6231, 0.7879, 0.198], ["O", 0.982, 0.5195, 0.4688], ["B", 0.9012, 0.428, 0.5021], ["B", 0.7228, 0.3648, 0.3592], ["B", 0.4923, 0.1361, 0.8581], ["B", 0.7192, 0.5208, 0.4263], ["B", 0.41, 0.8596, 0.6834], ["O", 0.2992, 0.3013, 0.6747], ["O", 0.8681, 0.1512, 0.8501], ["O", 0.6531, 0.169, 0.2353], ["O", 0.4768, 0.5406, 0.6777], ["O", 0.7968, 0.4311, 0.5267], ["B", 0.893, 0.3413, 0.3136], ["O", 0.0193, 0.0562, 0.7307], ["O", 0.3696, 0.314, 0.4194], ["O", 0.0959, 0.3923, 0.3653], ["O", 0.5369, 0.2158, 0.6382], ["B", 0.5575, 0.3716, 0.8281], ["O", 0.022, 0.4809, 0.5995], ["Si", 0.2524, 0.8897, 0.4343], ["B", 0.9022, 0.066, 0.2676], ["B", 0.1617, 0.4889, 0.829], ["Si", 0.8618, 0.8411, 0.3335], ["O", 0.4756, 0.8169, 0.894], ["B", 0.1816, 0.0288, 0.6473], ["Si", 0.5598, 0.8003, 0.7527], ["O", 0.7861, 0.6662, 0.2142], ["B", 0.4378, 0.0794, 0.6474], ["O", 0.9321, 0.6787, 0.5356], ["O", 0.6068, 0.6583, 0.6099], ["O", 0.4395, 0.0204, 0.3221], ["O", 0.066, 0.7175, 0.6064], ["O", 0.4708, 0.6636, 0.7856], ["B", 0.1109, 0.9977, 0.5275], ["O", 0.1229, 0.901, 0.5545], ["B", 0.0464, 0.5947, 0.6225], ["B", 0.4939, 0.1542, 0.3364], ["B", 0.6849, 0.0711, 0.2515], ["O", 0.5938, 0.9627, 0.2789], ["B", 0.8676, 0.1976, 0.5484], ["O", 0.3311, 0.4069, 0.3402], ["O", 0.3177, 0.6195, 0.3869], ["O", 0.8537, 0.4665, 0.7303], ["O", 0.2329, 0.1127, 0.5125], ["B", 0.6788, 0.6767, 0.5684], ["O", 0.6124, 0.4569, 0.6373], ["O", 0.3429, 0.8411, 0.4071], ["O", 0.6642, 0.3881, 0.799], ["O", 0.7461, 0.9016, 0.8676], ["O", 0.4681, 0.2345, 0.4881], ["B", 0.2375, 0.7158, 0.7894], ["O", 0.6808, 0.4377, 0.3874], ["O", 0.043, 0.5864, 0.6755], ["O", 0.8299, 0.6997, 0.3024], ["O", 0.8126, 0.0841, 0.2388], ["O", 0.5846, 0.339, 0.7107], ["B", 0.5629, 0.5486, 0.641], ["O", 0.5028, 0.4589, 0.8265], ["O", 0.3103, 0.3494, 0.5844], ["B", 0.4997, 0.9362, 0.3154], ["Si", 0.6888, 0.8729, 0.4087], ["O", 0.5027, 0.0811, 0.8162], ["O", 0.8526, 0.2059, 0.328], ["B", 0.9757, 0.3429, 0.6242], ["O", 0.9331, 0.3171, 0.5105], ["Si", 0.2577, 0.5021, 0.3479], ["Si", 0.326, 0.2733, 0.3648], ["O", 0.4943, 0.6304, 0.2657], ["O", 0.896, 0.3406, 0.6676], ["O", 0.1572, 0.6535, 0.7492], ["B", 0.1307, 0.009, 0.3741], ["O", 0.6167, 0.5016, 0.4579], ["O", 0.4633, 0.0572, 0.8984], ["Si", 0.4604, 0.3691, 0.4673], ["B", 0.9739, 0.0871, 0.7715], ["O", 0.2529, 0.5586, 0.2948], ["B", 0.8038, 0.5573, 0.5383], ["B", 0.9219, 0.4502, 0.6934], ["O", 0.8786, 0.2303, 0.5932], ["Si", 0.2, 0.2713, 0.6284], ["B", 0.4732, 0.9544, 0.7985], ["B", 0.8247, 0.1537, 0.373], ["O", 0.0993, 0.7606, 0.4498], ["O", 0.9078, 0.9889, 0.8062], ["B", 0.8364, 0.0132, 0.8423], ["O", 0.4187, 0.2227, 0.336], ["O", 0.7078, 0.816, 0.7376], ["B", 0.9792, 0.6379, 0.4508], ["B", 0.4122, 0.7693, 0.3885], ["O", 0.2668, 0.7807, 0.6764], ["B", 0.0393, 0.7645, 0.5647], ["O", 0.1089, 0.9414, 0.6836], ["B", 0.5135, 0.7191, 0.2272], ["O", 0.3834, 0.4204, 0.5048], ["O", 0.9135, 0.8018, 0.7276], ["O", 0.3584, 0.4119, 0.7476], ["Si", 0.7046, 0.4516, 0.7461], ["O", 0.2595, 0.4473, 0.8269], ["O", 0.7033, 0.598, 0.7454], ["O", 0.1619, 0.142, 0.3605], ["O", 0.7331, 0.0185, 0.3807], ["B", 0.0369, 0.3372, 0.4075], ["O", 0.5276, 0.7919, 0.42], ["O", 0.1442, 0.3312, 0.5302], ["B", 0.2828, 0.3641, 0.5385], ["Si", 0.8229, 0.9358, 0.5119], ["O", 0.2221, 0.9978, 0.4034], ["O", 0.5808, 0.9355, 0.7836], ["O", 0.3808, 0.7091, 0.2259], ["H", 0.692, 0.7572, 0.202], ["H", 0.0967, 0.1613, 0.2899], ["H", 0.733, 0.2459, 0.2201], ["H", 0.9986, 0.3363, 0.2597], ["H", 0.4519, 0.8897, 0.8998], ["H", 0.6624, 0.8959, 0.8817], ["H", 0.3975, 0.7437, 0.8768], ["H", 0.4667, 0.1075, 0.927]]}, "structure_after_r2scan": {"lattice_angstrom": [[11.0, 0.0, 0.0], [-5.5, 9.526, 0.0], [0.0, 0.0, 28.173]], "sites_fractional": [["Mo", 0.1058, 0.6638, 0.0533], ["S", 0.7721, 0.3304, 0.9981], ["S", 0.7728, 0.3305, 0.109], ["Mo", 0.272, 0.9967, 0.0536], ["S", 0.9387, 0.6633, 0.9979], ["S", 0.9394, 0.664, 0.1088], ["Mo", 0.1058, 0.1637, 0.0534], ["S", 0.7725, 0.8307, 0.9978], ["S", 0.7736, 0.831, 0.1082], ["Mo", 0.2718, 0.4969, 0.0529], ["S", 0.9394, 0.1639, 0.9979], ["S", 0.9391, 0.1638, 0.1089], ["Mo", 0.4392, 0.8308, 0.0534], ["S", 0.1051, 0.497, 0.9976], ["S", 0.1059, 0.4972, 0.1087], ["Mo", 0.439, 0.3316, 0.0536], ["S", 0.1061, 0.9972, 0.9979], ["S", 0.1053, 0.9969, 0.1089], ["Mo", 0.6059, 0.664, 0.0533], ["S", 0.2723, 0.3303, 0.9978], ["S", 0.272, 0.331, 0.1088], ["Mo", 0.7726, 0.9974, 0.0533], ["S", 0.4392, 0.6643, 0.9977], ["S", 0.4376, 0.6625, 0.1082], ["Mo", 0.6061, 0.1638, 0.0536], ["S", 0.2725, 0.8306, 0.9979], ["S", 0.2723, 0.8301, 0.1089], ["Mo", 0.7723, 0.4972, 0.0535], ["S", 0.4389, 0.1647, 0.9989], ["S", 0.439, 0.1641, 0.109], ["Mo", 0.9394, 0.8305, 0.0531], ["S", 0.6059, 0.4974, 0.998], ["S", 0.6057, 0.4977, 0.109], ["Mo", 0.9391, 0.3305, 0.0533], ["S", 0.6061, 0.9977, 0.998], ["S", 0.606, 0.9973, 0.109], ["O", 0.0392, 0.1552, 0.2599], ["O", 0.5176, 0.0047, 0.6668], ["B", 0.0564, 0.9384, 0.7219], ["O", 0.7905, 0.9179, 0.4582], ["O", 0.0464, 0.2268, 0.7841], ["O", 0.3372, 0.9673, 0.4691], ["O", 0.5187, 0.2662, 0.8578], ["O", 0.1232, 0.3864, 0.455], ["B", 0.3594, 0.6426, 0.2695], ["O", 0.8664, 0.4351, 0.3395], ["O", 0.1433, 0.0865, 0.6301], ["B", 0.7662, 0.6748, 0.2553], ["B", 0.0726, 0.3393, 0.4978], ["O", 0.7347, 0.7985, 0.3752], ["O", 0.4688, 0.8232, 0.3445], ["B", 0.0032, 0.261, 0.8256], ["O", 0.9646, 0.3969, 0.2706], ["B", 0.6142, 0.3458, 0.6623], ["O", 0.9804, 0.9619, 0.5234], ["O", 0.3354, 0.0433, 0.6349], ["O", 0.2421, 0.6399, 0.8299], ["O", 0.7156, 0.797, 0.5433], ["O", 0.9926, 0.8663, 0.3538], ["O", 0.9118, 0.2543, 0.4146], ["B", 0.4043, 0.4165, 0.7014], ["B", 0.8124, 0.7457, 0.7411], ["B", 0.2043, 0.6911, 0.7043], ["O", 0.6429, 0.2398, 0.3423], ["O", 0.0597, 0.4003, 0.8372], ["O", 0.8207, 0.0723, 0.5325], ["B", 0.3385, 0.0857, 0.4831], ["Si", 0.4349, 0.5035, 0.7964], ["O", 0.5233, 0.816, 0.7049], ["O", 0.8527, 0.9494, 0.2959], ["O", 0.1055, 0.3126, 0.6399], ["O", 0.687, 0.5647, 0.5475], ["O", 0.3736, 0.8625, 0.7915], ["O", 0.8364, 0.6115, 0.4422], ["O", 0.6036, 0.8048, 0.1964], ["O", 0.9744, 0.5165, 0.4714], ["B", 0.8989, 0.425, 0.5056], ["B", 0.7323, 0.3755, 0.3554], ["B", 0.5004, 0.1335, 0.8581], ["B", 0.7058, 0.5125, 0.426], ["B", 0.4517, 0.8711, 0.6837], ["O", 0.3221, 0.3008, 0.6749], ["O", 0.9064, 0.158, 0.8543], ["O", 0.6377, 0.1582, 0.2346], ["O", 0.503, 0.5373, 0.6794], ["O", 0.7971, 0.4278, 0.5315], ["B", 0.9073, 0.353, 0.3137], ["O", 0.0728, 0.0608, 0.7394], ["O", 0.3393, 0.2962, 0.4156], ["O", 0.111, 0.4247, 0.3723], ["O", 0.5661, 0.2256, 0.6378], ["B", 0.5859, 0.3766, 0.8276], ["O", 0.0513, 0.4784, 0.6024], ["Si", 0.2371, 0.8572, 0.428], ["B", 0.8995, 0.0641, 0.2665], ["B", 0.1972, 0.4977, 0.8309], ["Si", 0.8425, 0.8332, 0.3322], ["O", 0.5088, 0.8575, 0.8821], ["B", 0.2122, 0.0256, 0.652], ["Si", 0.5985, 0.8095, 0.7534], ["O", 0.7534, 0.6699, 0.212], ["B", 0.4703, 0.0881, 0.6474], ["O", 0.9305, 0.671, 0.5492], ["O", 0.6258, 0.6611, 0.6118], ["O", 0.4436, 0.0221, 0.328], ["O", 0.1084, 0.7194, 0.6064], ["O", 0.5001, 0.6664, 0.7821], ["B", 0.1087, 0.9743, 0.5242], ["O", 0.139, 0.8897, 0.5518], ["B", 0.0824, 0.5959, 0.6242], ["B", 0.5008, 0.1609, 0.3352], ["B", 0.6823, 0.0727, 0.2533], ["O", 0.602, 0.97, 0.2846], ["B", 0.8773, 0.1981, 0.5529], ["O", 0.2996, 0.3771, 0.3335], ["O", 0.3798, 0.6089, 0.3856], ["O", 0.8955, 0.4829, 0.734], ["O", 0.2176, 0.0813, 0.5004], ["B", 0.6788, 0.6762, 0.5668], ["O", 0.6503, 0.469, 0.6385], ["O", 0.2968, 0.7655, 0.4073], ["O", 0.6963, 0.3925, 0.8004], ["O", 0.7773, 0.9092, 0.8716], ["O", 0.4548, 0.2159, 0.4783], ["B", 0.2756, 0.7248, 0.7915], ["O", 0.6853, 0.441, 0.3851], ["O", 0.0819, 0.5927, 0.6773], ["O", 0.7865, 0.687, 0.301], ["O", 0.8116, 0.0919, 0.2403], ["O", 0.6281, 0.3472, 0.7108], ["B", 0.5914, 0.5528, 0.6427], ["O", 0.5418, 0.4729, 0.8256], ["O", 0.3084, 0.3229, 0.5833], ["B", 0.5051, 0.94, 0.32], ["Si", 0.6937, 0.8896, 0.4109], ["O", 0.5456, 0.0846, 0.8219], ["O", 0.8766, 0.2222, 0.3305], ["B", 0.9948, 0.3395, 0.6278], ["O", 0.9363, 0.3185, 0.5149], ["Si", 0.2693, 0.5016, 0.349], ["Si", 0.3079, 0.2531, 0.3602], ["O", 0.4865, 0.6414, 0.2638], ["O", 0.9225, 0.3479, 0.6716], ["O", 0.1963, 0.6629, 0.7507], ["B", 0.1189, 0.9769, 0.3665], ["O", 0.5925, 0.4856, 0.453], ["O", 0.4328, 0.0483, 0.8958], ["Si", 0.4394, 0.3502, 0.4616], ["B", 0.0201, 0.0916, 0.7786], ["O", 0.2545, 0.572, 0.3002], ["B", 0.8021, 0.5533, 0.543], ["B", 0.9583, 0.4614, 0.6966], ["O", 0.8891, 0.231, 0.5978], ["Si", 0.212, 0.2568, 0.6311], ["B", 0.512, 0.9565, 0.8041], ["B", 0.8426, 0.1711, 0.3755], ["O", 0.0809, 0.7569, 0.4512], ["O", 0.9473, 0.9929, 0.8124], ["B", 0.8733, 0.0197, 0.8471], ["O", 0.4228, 0.2259, 0.3355], ["O", 0.748, 0.8241, 0.7406], ["B", 0.9646, 0.6306, 0.4532], ["B", 0.4191, 0.7565, 0.3908], ["O", 0.3083, 0.786, 0.6775], ["B", 0.0579, 0.758, 0.5681], ["O", 0.1544, 0.9426, 0.6909], ["B", 0.5001, 0.7357, 0.2276], ["O", 0.3674, 0.394, 0.5032], ["O", 0.9527, 0.8058, 0.7333], ["O", 0.3858, 0.408, 0.749], ["Si", 0.7413, 0.4587, 0.7481], ["O", 0.2957, 0.4573, 0.828], ["O", 0.7364, 0.6032, 0.7458], ["O", 0.1523, 0.1117, 0.3544], ["O", 0.7449, 0.037, 0.3834], ["B", 0.049, 0.3598, 0.4127], ["O", 0.5337, 0.8197, 0.4255], ["O", 0.1335, 0.3054, 0.5326], ["B", 0.2733, 0.3387, 0.5385], ["Si", 0.8246, 0.9338, 0.5134], ["O", 0.2144, 0.9593, 0.3914], ["O", 0.6188, 0.9394, 0.7863], ["O", 0.3716, 0.733, 0.2326], ["H", 0.6714, 0.7714, 0.1978], ["H", 0.0978, 0.1383, 0.2812], ["H", 0.7075, 0.2302, 0.2147], ["H", 0.9966, 0.337, 0.257], ["H", 0.4691, 0.9087, 0.8979], ["H", 0.7013, 0.9162, 0.8864], ["H", 0.4416, 0.7594, 0.8862], ["H", 0.4177, 0.0956, 0.9223]]}, "definitions": "The barrier for holes is the channel's valence edge less the insulator's, and that for electrons is the insulator's conduction edge less the channel's. By our own rule, the glass's valence edge passes over one filled level for every 20 anions, which in oxides usually puts it 0.2 to 0.7 eV under the highest, and with nitrogen can put it further. Its conduction edge passes over up to as many empty levels that are spread over fewer than ten atoms.", "run_times": ["r²SCAN and HSE06 on the channel in our DFT code, 2 runs (3 to 12 atoms): 8 to 30 s each on 16 vCPUs (AMD EPYC, Intel Xeon).", "melt, quench and vibrations of the glass with PET-MAD, 6 runs (130 atoms): 3,027 to 3,882 s each on 4 vCPUs (AMD EPYC).", "r²SCAN relaxation of the glass in our DFT code, 6 runs (130 atoms): 197 to 810 s each on 16 vCPUs (AMD EPYC, Intel Xeon).", "levels of the glass in our DFT code, once with HSE06 and twice with dielectric-dependent PBE0, 6 runs (130 atoms): 247 to 446 s each on 16 vCPUs (AMD EPYC).", "melt and quench of the film with PET-MAD, 16 runs (155 atoms): 1,628 to 8,226 s each on 4 vCPUs (AMD EPYC, Intel Xeon).", "relaxation of the sheet on the film with PET-MAD and D3, 16 runs (191 atoms): 598 to 1,290 s each on 4 vCPUs (AMD EPYC).", "r²SCAN+rVV10 relaxation of the stack in our DFT code, 16 runs (191 atoms): 66 to 151 s each on 16 vCPUs (AMD EPYC, Intel Xeon)."]}